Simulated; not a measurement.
{"formula": "ZnBeTe2", "space_group": "Pmn2_1", "property": "band gap", "method": {"name": "HSE06, without phonons or spin–orbit coupling, but for the values that name the coupling", "program": "dft", "known_error": "In our tests on 150 semiconductors to which it gave 1 to 4 eV, HSE06 missed the measured gap by 0.3 eV on average, and was up to about 1 eV too narrow in ionic ones."}, "notes": ["The change that spin–orbit coupling makes to the gap is from HSE06 made self-consistent with it.", "In our tests on 16 gaps under 4 eV, HSE06 with the coupling was 0.2 eV narrower than measured on average, and it can be 1 eV narrower in an ionic crystal."], "values": {"band_gap_eV": 2.63, "gap_type": "direct", "valence_top_at": "Γ", "conduction_bottom_at": "Γ", "least_direct_gap_eV": 2.63, "band_gap_with_spin_orbit_eV": 2.35, "least_direct_gap_with_spin_orbit_eV": 2.35}, "structure": {"cell": {"a": 4.134, "b": 8.298, "c": 5.859}, "sites": [["Zn", "2a", 0, 0.1342, 0], ["Be", "2a", 0, 0.6169, 0.0012], ["Te", "2a", 0, 0.3887, 0.2671], ["Te", "2a", 0, 0.8626, 0.2289]], "relaxed_in": "r²SCAN+rVV10", "starting_structure": "a calculated one from the Alexandria database"}, "ground_state": {"method": "r²SCAN+rVV10", "program": "dft", "energy_above_hull_meV_per_atom": 13, "band_gap_eV": 2.2, "band_gap_with_spin_orbit_eV": 1.95, "magnetic_order": "none"}, "run_times": {"this_property": ["HSE06 single point with band energies (8 atoms, 64 k-points, bands at 1 k-point): 31 s on 16 vCPUs (AMD EPYC).", "HSE06 single point (8 atoms, 16 k-points): 13 s on 16 vCPUs (AMD EPYC).", "HSE06+SOC single point (8 atoms, 16 k-points): 54 s on 16 vCPUs (AMD EPYC).", "Together these used 26 vCPU-minutes."]}}